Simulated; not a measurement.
{"formula": "K2MnS3", "space_group": "Cmcm", "property": "orbital make-up of the electronic states", "method": {"name": "r²SCAN+rVV10, with Löwdin's projections of the states", "program": "our DFT code", "known_error": "In our tests on 61 crystals, our DFT code and VASP agreed within 0.05 eV on a centre and 1 point on a share nine times in ten, but another choice of orbitals often changes a share by 10 to 60% of itself, and typically moves a centre by 0.1 eV, or by 0.3 for an early metal's d and 0.7 for a metal's p."}, "notes": ["Our DFT code projects the states on free atoms' orbitals, made orthogonal by Löwdin's method, and our own script averages over energy, so counts and shares are approximate.", "A shell's centre is the mean energy of the middle 80% of its filled states, over all its element's atoms, and its marks are the means around their 10% and 90% points. Its count includes its share of the bonds, so a formally empty shell has one too.", "Energies are from the Fermi level, and states are counted down to −12 eV, or −17 for K 3p and S 3p. A shell may have gaps between its marks, so its centre is a mean and needn't be a level. Weight in a distant band can pull a mark far out, and the centre too.", "Densities of states are of both spins, and are converged to about 5%, except beside narrow peaks and in dips. Those at the Fermi level are averaged over about 0.1 eV, so beside a steep edge they take in its tail.", "The empty d shell of K isn't projected on, though those of Ca, Sr and Ba are. So the other atoms' figures take in part of that weight, and can read up to about a fifth higher than they would beside one of those three.", "The rest of the states lies in shells that aren't named, such as most elements' outer s, or in no orbital, as between the atoms. Most metals' empty p shells aren't projected on, so their neighbours' counts and shares take in part of that weight.", "The remaining notes are on the crystal's structure and ground state.", "r²SCAN+rVV10 can give a metal moments that are too large, or that the real one lacks, and can choose the wrong order."], "caution": "The crystal's structure or ground state is in some doubt; see the notes after the results.", "values": {"filled_shells": {"K 3p": {"electrons_per_atom": 6.0, "centre_eV": -13.79, "lower_mark_eV": -14.1, "upper_mark_eV": -13.5}, "Mn 3d": {"electrons_per_atom": 5.3, "centre_eV": -3.24, "lower_mark_eV": -4.7, "upper_mark_eV": -1.1}, "S 3p": {"electrons_per_atom": 4.9, "centre_eV": -2.53, "lower_mark_eV": -4.6, "upper_mark_eV": -0.7}}, "states_at_the_fermi_level_per_eV_per_atom": 0.062, "mean_states_per_eV_per_atom_in_ranges_from_the_fermi_level": {"−1.5 to 0 eV": 0.59, "−0.3 to 0 eV": 0.14, "0 to 0.3 eV": 0.13, "0 to 1.5 eV": 0.21}, "shares_at_the_fermi_level_percent": {"S 3p": 65, "Mn 3d": 28, "the rest": 6}, "states_at_the_fermi_level_per_eV_per_atom_of_its_element": {"Mn 3d": 0.11, "S 3p": 0.081}}, "structure": {"cell": {"a": 11.463, "b": 8.345, "c": 6.186}, "sites": [["K", "8g", 0.1519, 0.162, 0.25], ["Mn", "4c", 0, 0.5742, 0.25], ["S", "4c", 0, 0.8391, 0.25], ["S", "8e", 0.363, 0, 0]], "relaxed_in": "r²SCAN+rVV10", "starting_structure": "a calculated one from the Alexandria database"}, "ground_state": {"method": "r²SCAN+rVV10", "program": "our DFT code", "energy_above_hull_meV_per_atom": 53, "magnetic_order": "antiferromagnetic", "kind_of_order_is_decided_in_this_method": false}, "notes_on_the_results": {"notes": ["Within 1.5 eV of the Fermi level the density of states, per eV and atom and averaged over about 0.1 eV, is highest (0.91) at −0.95 eV. It stays above half of that from −1.58 to −0.33 eV, which reaches beyond those 1.5 eV. Within 1.5 eV of the Fermi level it is lowest (0.039) at −0.05 eV.", "The remaining notes are on the crystal's structure and ground state.", "The crystal's relaxation began in space group C2/c with 12 atoms in the primitive cell, and ended within 0.03 Å of the higher symmetry of space group Cmcm.", "The magnetic order is undecided, since the lowest states are too close to rank with confidence.", "The ground state's bands, in r²SCAN+rVV10, touch or overlap only slightly, and that functional can close a real gap."]}, "run_times": {"this_property": ["Our DFT code, r²SCAN+rVV10 single point with density of states (24 atoms, 60 k-points, 528-point k-mesh for the density of states, spin-polarised): 3.5 min on 16 vCPUs (Intel Xeon)."]}}